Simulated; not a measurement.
{"formula": "CeInTe2", "space_group": "R-3m", "property": "magnetic ground state among collinear orders", "method": {"name": "r²SCAN+rVV10", "program": "dft", "known_error": "On compounds of Ce, Yb and the actinides in our tests, it told rightly whether a magnet has a net moment or is an antiferromagnet in 29 of 41, and gave moments to 30 of 43 that have no magnetic order. Its competing phases and elements may have used any of our builds. Put on one zero, their energies agreed within 0.13 meV per atom in nine of ten, but about one magnetic run in fifty ended in another state."}, "notes": ["The moments are spins alone, and a site's is that within a sphere whose radius is about 0.4 of its atom's shortest bond.", "The values with spin–orbit coupling rest on a further run, with no atom moved and the spins started along c. All the others leave it out. A small change in Ce's spin doesn't show that the coupling matters little.", "r²SCAN leaves the 4f electron of trivalent Ce at the Fermi level, which can make an insulator a metal. A partly filled 4f shell has several states in r²SCAN, and a calculation can end in one that is up to 0.1 eV per atom above the lowest.", "Beside the open 4f shell of trivalent Ce, Eu or Yb, the gap in r²SCAN+rVV10 usually opens at the 4f levels, and was 4 to 8 times too narrow in our tests on five oxides.", "The nearest spins form triangles, whose three spins can't all be opposed. So a non-collinear order, which this search leaves out, may be lower.", "The moment on Ce is the spin alone, without the orbital moment, which opposes the spin and is usually larger."], "caution": "Some of these results are doubtful; see the notes after them.", "values": {"magnetic_order": "antiferromagnetic", "kind_of_order_is_decided_in_this_method": true, "net_moment_μB_per_formula_unit": 0.0, "site_moments_μB": {"Ce": [1.06, -1.06]}, "with_spin_orbit": {"sizes_of_spin_moments_μB": {"Ce": 1.05}}, "without_it_on_the_same_k_points": {"sizes_of_spin_moments_μB": {"Ce": 1.06}}, "list_of_orders": [{"order": "the ground state's order (spins opposed in 2/3 of the Ce–Ce pairs at 4.54 Å and 1/3 at 8.43 Å)", "energy_meV_per_magnetic_atom": -2.6}, {"order": "spins opposed in 2/3 of the Ce–Ce pairs at 4.54 Å and half at 8.43 Å", "energy_meV_per_magnetic_atom": -1.8}, {"order": "spins opposed in 2/3 of the Ce–Ce pairs at 4.54 Å and 2/3 at 8.43 Å", "energy_meV_per_magnetic_atom": -1.6}, {"order": "spins opposed in 1/3 of the Ce–Ce pairs at 4.54 Å and 1/6 at 8.43 Å", "energy_meV_per_magnetic_atom": -1.4}, {"order": "parallel spins", "energy_meV_per_magnetic_atom": 0}]}, "structure": {"cell": {"a": 4.544, "c": 24.043}, "sites": [["Ce", "3a", 0, 0, 0], ["In", "3b", 0, 0, 0.5], ["Te", "6c", 0, 0, 0.257]], "relaxed_in": "r²SCAN+rVV10", "starting_structure": "a calculated one from the Alexandria database"}, "ground_state": {"method": "r²SCAN+rVV10", "program": "dft", "energy_above_hull_meV_per_atom": 57}, "notes_on_the_results": {"notes": ["By their coarse meshes of k-points, the list's energies can be several meV off.", "Spins are opposed in 2/3 of the Ce–Ce pairs at 4.54 Å. The spins form alternating (101) layers, 3.9 Å apart.", "This is the lowest state found from seven collinear starts. The list's distances and energies, per Ce, are from rougher runs with fewer k-points, on the structure relaxed from parallel spins. With the two compared states relaxed and with the full k-points, this state lies 2.3 meV per Ce below parallel spins. The list leaves out further states, from +129 up."]}}